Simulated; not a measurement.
{"formula": "MoI2", "space_group": "Cmce", "property": "relaxed structure and ground state", "method": {"name": "r²SCAN+D3", "program": "dft", "in_general": "The crystal is relaxed with density functional theory in a plane-wave PAW code, using r²SCAN+D3, with spin. That is r²SCAN, a meta-GGA functional, with the D3(BJ) correction for dispersion forces. DFT starts from a learned potential's guess (PET-MAD or PET-OMat) where that lies near the starting structure, and from the starting structure too where the guess goes far. A few collinear magnetic orders are tried wherever a moment survives, and the relaxation keeps the starting symmetry unless such an order lowers it. All this is at 0 K, for perfectly ordered crystals, without zero-point energy, spin–orbit coupling or a Hubbard U. D3 adds an attraction between pairs of atoms, whose strength goes by their elements and their numbers of neighbours. It is used with Becke–Johnson damping and without its three-body term. D4 has one, but its pair terms differ too, since they depend on charges and have other fitted numbers. In the binding between layers, chains or molecules, that difference outweighed the triples in about half of 38 crystals that we compared. For some elements the pairs' strength can change abruptly with the number of neighbours, which put steps of up to 75 meV per atom in the energies of their measured crystals as we scaled the cells. Such steps turned up with Cr, Mn, Fe, Co, Ni, Ge, Mo, Tc, Ru, Pd, In, Sn, W, Re, Tl and Pb, though seldom with some of them.", "caveats": ["Spin–orbit coupling, which is left out, may narrow this gap. In our tests on 207 iodides, pooled over methods from PBE and r²SCAN to hybrids and G₀W₀, it took 0.2 eV off the gap in the median, and up to 0.5."]}, "notes": ["The dispersion term of r²SCAN+D3 can change abruptly with an atom's number of neighbours. As we scaled measured crystals' cells, this put steps of up to 13 meV per atom in the energies of some with Mo. We didn't check this crystal or its elements' references for such a step. One could make its cell and energy wrong."], "structure": {"cell": {"a": 15.855, "b": 12.643, "c": 12.637}, "sites": [["Mo", "8d", 0.1183, 0, 0], ["Mo", "8f", 0, 0.0652, 0.1338], ["Mo", "8f", 0, 0.1339, 0.935], ["I", "8d", 0.2964, 0, 0], ["I", "8f", 0, 0.1524, 0.3477], ["I", "16g", 0.1237, 0.0727, 0.791], ["I", "16g", 0.1243, 0.2088, 0.0726]], "relaxed_in": "r²SCAN+D3", "starting_structure": "a measured one from the Crystallography Open Database", "before_relaxation": {"space_group": "Cmce", "cell": {"a": 15.803, "b": 12.562, "c": 12.562}, "sites": [["Mo", "8d", 0.1193, 0, 0], ["Mo", "8f", 0, 0.0654, 0.1356], ["Mo", "8f", 0, 0.1357, 0.9347], ["I", "8d", 0.2968, 0, 0], ["I", "8f", 0, 0.1505, 0.3492], ["I", "16g", 0.1233, 0.0736, 0.7915], ["I", "16g", 0.1237, 0.2086, 0.0733]]}}, "values": {"volume_Å3_per_atom": 35.18, "density_g_per_cm3": 5.5, "formation_energy_eV_per_atom": -0.423, "band_gap_eV": 1.89, "least_direct_gap_eV": 1.89, "magnetic_order": "none"}, "measured": ["Measured at an unlisted temperature: a = 15.803 Å, b = 12.562 Å and c = 12.562 Å (Zhurnal Neorganicheskoi Khimii 26, 1964, 1981; COD 1529547). The relaxed volume is 1.6% larger. In the measured cell, the relaxed fractional coordinates put every atom within 0.03 Å of its measured place."], "notes_on_the_results": {"notes": ["Relaxed MoI₂: space group Cmce, 36 atoms in the primitive cell, 35.18 Å³ per atom, 5.50 g/cm³", "Neighbours: Mo1, Mo2 and Mo3 have 4 Mo at 2.66 Å and 5 I at 2.79 to 2.92 Å. I1 has 1 Mo at 2.82 Å. I2 has 2 Mo at 2.92 Å (134° apart). I3 and I4 have 3 Mo at 2.79 to 2.80 Å.", "The strongest bonds, judged by their lengths, form layers, and the shortest contact between those is I–I at 4.00 Å.", "DFT ends in this structure both from the starting structure and from a learned potential's guess.", "Formation energy: −0.423 eV per atom, from bcc Mo (space group Im-3m) and solid I₂ (space group Cmce).", "Magnetism: no moments survive from a start with parallel spins.", "Band gap (r²SCAN+D3): 1.89 eV, direct, at a point near k = (0, 0.49, 0.4). The conduction bands are as low at the zone-boundary point k = (0.5, 0.5, 0.5), to within 0.01 eV. Spin–orbit coupling, which is left out, may narrow this gap. In our tests on 207 iodides, pooled over methods from PBE and r²SCAN to hybrids and G₀W₀, it took 0.2 eV off the gap in the median, and up to 0.5. Here k is in the reciprocal axes of the conventional cell."]}, "run_times": {"this_calculation": ["The learned potential PET-MAD, first guess at the structure, which DFT may not use (36 atoms): 13 s on 4 vCPUs (Intel Xeon).", "r²SCAN+D3 single point, 2 runs (36 atoms, 8 k-points, spin-polarised): 32 to 34 s each on 16 vCPUs (AMD EPYC).", "r²SCAN+D3 relaxation, 4 runs (36 atoms): from 22 s (8 k-points, 4 steps) to 27 s (8 k-points, 6 steps) on 16 vCPUs, summing to 99 s.", "r²SCAN+D3 single point with band energies, 3 runs (36 atoms, 8 k-points): from 16 s (bands at 10 k-points) to 43 s (bands at 22 k-points) on 16 vCPUs, summing to 86 s.", "s-dftd3, D3 dispersion energies at several volumes (36 atoms): 1 s on 4 vCPUs (Intel Xeon).", "Together these used 68 vCPU-minutes."]}}